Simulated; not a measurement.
{"formula": "Zr5NbN6", "space_group": "C2/m", "property": "optical response and colour of a metal", "method": {"name": "r²SCAN", "program": "dft", "known_error": "In our tests on 21 metals, its reflectance near 633 nm missed the measured one by 4 percentage points in the median, but by 19 to 28 in copper, TiN and AuAl₂, and in an earlier test by 38 in VN."}, "notes": ["The spectrum is that of independent particles, without local fields or spin–orbit coupling. The free electrons' damping isn't calculated, but taken as 0.1 eV. The transitions between bands are smeared by 0.1 eV, and their lifetimes, which would smooth peaks and dips, are left out.", "A reflectance is a flat surface's at normal incidence, and the colour is that of its mirror reflection in daylight. They and ε are means over polarisations. The film is free-standing and has that mean ε, and the sunlight is AM1.5G. The sphere is far smaller than the wavelength, and a value for a range is a mean over photon energy.", "The lowest plasmon is taken as the first energy at which ε₁ rises through zero with an ε₂ under 2, or under 5 if that zero is sharp. The strongest peak of energy loss can lie far higher."], "structure": {"cell": {"a": 5.585, "b": 9.675, "c": 5.572, "beta": 109.4}, "sites": [["Zr", "2a", 0, 0, 0], ["Zr", "4g", 0, 0.3366, 0], ["Zr", "4h", 0, 0.1656, 0.5], ["Nb", "2d", 0, 0.5, 0.5], ["N", "4i", 0.2473, 0, 0.7516], ["N", "8j", 0.248, 0.1688, 0.2486]], "relaxed_in": "r²SCAN", "starting_structure": "a calculated one from the Alexandria database"}, "values": {"unscreened_plasma_energy_of_free_electrons_eV": 6.44, "least_unscreened_plasma_energy_over_polarisations_eV": 6.14, "polarisation_of_plasmon_and_onset": "in the direction in which the crystal conducts best", "lowest_plasmon_eV": 3.45, "interband_onset_eV": null, "width_of_clear_window_above_plasmon_eV": 0.0, "reflectance_percent": {"450 nm": 76, "550 nm": 86, "633 nm": 89, "650 nm": 89}, "permittivity_at_633_nm": {"ε1": -17, "ε2": 4.6}, "interband_ε2": {"0.5 eV": 137, "0.75 eV": 123, "1 eV": 39, "1.25 eV": 17, "1.5 eV": 9.1, "2 eV": 3.8, "3 eV": 1.6, "5 eV": 4.0}, "plasmonic_quality_−ε1/ε2_at_633_nm": 3.7, "colour_CIELAB": {"L*": 94, "a*": -2, "b*": 8, "C*": 8}, "sunlight_absorbed_by_an_opaque_piece_percent": 15, "daylight_through_a_10_nm_film_percent": 51, "width_of_hyperbolic_range_eV": 0.0, "absorption_of_a_small_sphere_in_water_um2_per_um3": {"400 to 700 nm": 55, "700 to 1350 nm": 1.3}, "mean_interband_ε2_from_800_to_2500_nm": 64}, "ground_state": {"method": "r²SCAN", "program": "dft", "energy_above_hull_meV_per_atom": 44, "magnetic_order": "none"}, "notes_on_the_results": {"notes": ["The free electrons' plasma energy is 6.44 eV (6.9 at 27° from a, 6.3 along b and 6.1 at 47° from c). The plasmon is given for light polarised in the direction in which the crystal conducts best. With the transitions between bands, the lowest plasmon lies at 3.45 eV, where that polarisation's ε₁ rises through zero and ε₂, with the free electrons' part, is 1.3.", "Up to 8 eV, the mean ε₂ of the transitions between bands has a local peak of 165 at 0.6 eV. For light polarised in the direction in which the crystal conducts best, the ε₂ of the transitions between bands is already over 1 at 0.3 eV, the lowest energy that is looked at, so no onset is given. It is over 1 at the plasmon, so no clear window, in which it would stay under 1, opens there.", "Between 0.5 and 5 eV, a small sphere of it in water absorbs with its most prominent peak at 2.95 eV, where its cross-section for each volume is 176 μm² per μm³ and ε is −3.2 + 1.6i for the polarisation that absorbs most. The sphere's plasmon needs ε₁ near −3.5 and a small ε₂."]}, "run_times": {"this_property": ["r²SCAN single point with independent-particle optics (12 atoms, 8×8×8 k-mesh, 131 bands, k·p interpolation between the k-points): 86 s on 16 vCPUs (AMD EPYC)."]}}